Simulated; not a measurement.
{"formula": "EuClF", "space_group": "P4/nmm", "property": "lattice thermal conductivity", "of": {"temperature_K": 600}, "method": {"name": "the phonons' Boltzmann equation with three-phonon, four-phonon and isotope scattering but none by spins, and wave-like tunnelling between branches, on forces from r²SCAN", "program": "The DFT code, phono3py 4.13 and FourPhonon 1.3, with our own scripts for the force constants", "known_error": "In our test of r²SCAN near 300 K on 7 crystals with such strongly damped phonons, it was typically a factor of 1.4 from the measured value, and mostly too low. None of those was a metal or a magnet, or held hydrogen."}, "notes": ["The crystal is taken as perfectly ordered, and any mixing of its elements on one kind of site, as in a solid solution, would usually lower the conductivity, and greatly if their masses differ widely.", "The conductivity is a mean over directions, for the perfect lattice as it is at 0 K, whether or not that survives to this temperature.", "The force constants were fitted to the forces in 108 randomly displaced supercells, with Born charges found by perturbation theory with PBEsol+U, on the crystal as relaxed in that, with a U of 8.8 eV on Eu.", "The forces are those of the ferromagnetic state that was calculated, at 0 K. Heat that the spins carry is left out, and so is their scattering of phonons. That scattering would lower the lattice's part, above all where the spins are disordered. In our test at 300 K, MnF₂, MnO and MnTe, and NiO and Fe₂O₃ with a U, came out at 0.7 to 1.4 times their measured conductivities, but Cr₂O₃ at 3.4 times.", "The strongest bonds set the cubic forces' share, which says little of a loosely held atom.", "The carriers' medians are weighted by the heat that each mode carries, and that of the free path needn't be the product of the other two. These medians follow whichever modes still carry the heat, so more scattering can raise them.", "Branches are counted from the lowest at each wavevector.", "The phonons' mesh has 2,025 wavevectors, and a listed mode's share of the heat is that of all its equivalent wavevectors together. The modes nearest Γ also stand for the longer waves that the mesh misses, so their shares, and those of the lowest frequencies, depend on the mesh.", "Tunnelling between branches is in the conductivity, and is left out of the shares of the heat and of the medians.", "The heat capacity and the diffusivity too are the vibrations' alone.", "Wavevectors q are in the reciprocal axes of the conventional cell.", "The remaining notes are on the crystal's structure and ground state.", "r²SCAN can make the volume of a compound of divalent Eu 5% too small.", "r²SCAN puts europium's filled 4f states too high, so the real gap may be much wider than r²SCAN's.", "r²SCAN can choose the wrong magnetic order, or give one to a crystal that really has none."], "caution": "Some of these results are doubtful; see the notes after them.", "structure": {"origin_choice": 2, "cell": {"a": 4.087, "c": 6.978}, "sites": [["Eu", "2c", 0.25, 0.25, 0.2053], ["Cl", "2c", 0.25, 0.25, 0.6456], ["F", "2a", 0.75, 0.25, 0]], "relaxed_in": "r²SCAN", "starting_structure": "a calculated one from the Materials Project"}, "values": {"conductivity_W_per_m_K": 1.5, "conductivity_by_axis_W_per_m_K": {"a": 1.7, "b": 1.7, "c": 0.99}, "isotopically_pure_conductivity_W_per_m_K": 1.5, "conductivity_in_100_nm_grains_W_per_m_K": 1.2, "conductivity_by_axis_within_one_100_nm_grain_W_per_m_K": {"a": 1.5, "b": 1.5, "c": 0.83}, "frequency_below_which_heat_is_carried_in_100_nm_grains_cm-1": {"50%": 64, "90%": 242}, "percent_of_heat_by_the_lowest_three_branches_in_100_nm_grains": 67, "lattice_thermal_diffusivity_mm2_per_s": 0.7, "isochoric_heat_capacity_MJ_per_m3_K": 2.1, "heat_carriers": {"median_free_path_nm": 5.1, "median_speed_km_per_s": 2.0, "median_lifetime_ps": 2.7, "percent_of_heat_capacity_that_carries_half_the_heat": 2.2}, "frequency_below_which_heat_is_carried_cm-1": {"50%": 55, "90%": 231}, "percent_of_heat_by_frequency_cm-1": {"0 to 50": 47, "50 to 100": 32, "100 to 150": 7, "150 to 200": 3, "200 to 250": 4, "250 to 300": 6, "over 300": 2}, "percent_of_heat_by_branch": {"1": 23, "2": 21, "3": 28, "4": 5, "5": 5, "6": 2, "7 to 18": 16}, "modes_that_carry_the_most_heat": [{"branch": 3, "at": "q = (1/15, 0, 0)", "equivalent_wavevectors": 4, "frequency_cm-1": 21, "speed_km_per_s": 3.9, "lifetime_ps": 44, "percent_of_heat": 6.6}, {"branch": 3, "at": "q = (1/15, 0, 1/9)", "equivalent_wavevectors": 8, "frequency_cm-1": 30, "speed_km_per_s": 3.8, "lifetime_ps": 10, "percent_of_heat": 2.5}, {"branch": 1, "at": "q = (1/15, 1/15, 0)", "equivalent_wavevectors": 4, "frequency_cm-1": 17, "speed_km_per_s": 2.2, "lifetime_ps": 58, "percent_of_heat": 2.4}, {"branch": 1, "at": "q = (1/15, 0, 1/9)", "equivalent_wavevectors": 8, "frequency_cm-1": 15, "speed_km_per_s": 1.9, "lifetime_ps": 34, "percent_of_heat": 2.1}, {"branch": 3, "at": "q = (0, 0, 1/9)", "equivalent_wavevectors": 2, "frequency_cm-1": 20, "speed_km_per_s": 3.6, "lifetime_ps": 30, "percent_of_heat": 1.9}, {"branch": 1, "at": "q = (1/15, 0, 0)", "equivalent_wavevectors": 4, "frequency_cm-1": 12, "speed_km_per_s": 2.3, "lifetime_ps": 34, "percent_of_heat": 1.7}, {"branch": 2, "at": "q = (1/15, 1/15, 1/9)", "equivalent_wavevectors": 8, "frequency_cm-1": 21, "speed_km_per_s": 2.2, "lifetime_ps": 19, "percent_of_heat": 1.4}, {"branch": 3, "at": "q = (1/15, 1/15, 1/9)", "equivalent_wavevectors": 8, "frequency_cm-1": 37, "speed_km_per_s": 3.7, "lifetime_ps": 6.0, "percent_of_heat": 1.2}], "heat_capacity_weighted_anharmonic_linewidth_percent_of_frequency": 6.0, "cubic_forces_at_classical_thermal_displacements_percent_of_harmonic": 28, "four_phonon_percent_of_heat_carrying_phonons_scattering": 14, "tunnelling_percent_of_conductivity": 10}, "ground_state": {"method": "r²SCAN", "program": "dft", "energy_above_hull_meV_per_atom": 0, "magnetic_order": "ferromagnetic", "kind_of_order_is_decided_in_this_method": false}, "notes_on_the_results": {"notes": ["The conductivity would be 17% higher without four-phonon scattering, and 1% lower in the relaxation-time approximation.", "Our own correction for the longest sound waves, which phono3py's mesh samples poorly, gives 9% of the conductivity.", "The grains' walls are taken to scatter every phonon. The conductivity in grains includes 0.15 W/(m K) of tunnelling, which was calculated again with the walls' scattering added to the modes' widths. The values by axis within one grain include tunnelling.", "Tunnelling isn't calculated again for the mean values without four-phonon scattering and with one isotope of each element, but is held at 0.14 W/(m K).", "By the fitted force constants, the lowest optical mode at Γ is 82 cm⁻¹, moving the atoms mostly perpendicular to c, with 95% of its kinetic energy on Eu; and the lowest mode of the waves that double the cell, at Z, is 40 cm⁻¹, moving the atoms mostly perpendicular to c, with 85% of its kinetic energy on Eu. A mode can be low because its atoms are heavy, so these shares needn't show which atom is held most loosely.", "At 600 K its phonons are strongly damped. Heat then also shifts their frequencies, which is left out, and can change the value by a third or more.", "A separate calculation of its harmonic spectrum, by frozen waves, found no imaginary mode at its own wavevectors.", "The remaining notes are on the crystal's structure and ground state.", "The magnetic order is undecided, since the lowest states are too close to rank with confidence.", "The gap depends on the order: in r²SCAN and on the same k-points, another state, with opposed spins and no net moment, has a gap that is 0.15 eV wider."]}, "run_times": {"this_property": ["Drawing of randomly displaced supercells: 1 s on 4 vCPUs (AMD EPYC).", "r²SCAN single point, 60 runs (spin-polarised): from 12 s (30 atoms, 2×2×2 k-mesh) to 39 s (30 atoms, 3×3×3 k-mesh) on 16 vCPUs (AMD EPYC), summing to 19 min.", "r²SCAN single point, 52 runs (spin-polarised): from 24 s (18 atoms, 12 k-points) to 55 s (24 atoms, 12 k-points) on 4 vCPUs (AMD EPYC), summing to 32 min.", "PBEsol+U single point, 2 runs (6 atoms, spin-polarised): 7 s (72 k-points) and 12 s (384 k-points) on 4 vCPUs (AMD EPYC).", "PBEsol+U relaxation (6 atoms, 72 k-points, spin-polarised, 6 steps): 11 s on 4 vCPUs (AMD EPYC).", "PBEsol+U single point with band energies, 2 runs (6 atoms, 384 k-points, spin-polarised): 14 s (bands at 25 k-points) and 17 s (bands at 70 k-points) on 4 vCPUs (AMD EPYC).", "PBEsol+U DFPT permittivity and Born charges with their ground state (6 atoms, 72 k-points, 144-point k-mesh for the field's response in a reduced basis, 480-point k-mesh for the sum of the electric susceptibility, spin-polarised): 2.5 min on 4 vCPUs (AMD EPYC).", "phono3py and FourPhonon, phonon Boltzmann transport with three-phonon scattering and randomly sampled four-phonon processes, after a fit of force constants to given forces (6 atoms, 2,025 three-phonon q-points): 3.0 min on 16 vCPUs (AMD EPYC).", "Together these used 8.4 vCPU-hours."]}}